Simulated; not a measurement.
{"formula": "CaLaY2Ru", "space_group": "P4/mmm", "property": "relaxed structure and formation energy", "method": {"name": "r²SCAN", "program": "dft", "known_error": "On alloys and other crystals with few anions or none in our tests, it missed measured formation enthalpies by 0.05 eV per atom and volumes by 1.5% on average. Its competing phases and elements may have used any of our builds. Put on one zero, their energies agreed within 0.13 meV per atom in nine of ten, but about one magnetic run in fifty ended in another state."}, "notes": ["A learned potential took the relaxation's first steps, and DFT finished it. No distortion of lower symmetry was looked for, except any that an order of spins or orbitals brings, so the crystal may be unstable against one.", "The hull is built from a list of measured and predicted phases of these elements, in the same method. Most of those were relaxed by a learned potential and then loosely by DFT, which in a few left the potential's cell as it was.", "In our tests the cohesive energies of 22 transition metals missed by 0.4 eV per atom on average, and a compound carries its elements' errors in proportion.", "The states at the Fermi level are averaged over about 0.1 eV.", "Our list of phases has no other structure of this formula, so none was compared."], "structure": {"cell": {"a": 5.517, "c": 5.525}, "sites": [["Ca", "1a", 0, 0, 0], ["La", "1c", 0.5, 0.5, 0], ["Y", "2e", 0, 0.5, 0.5], ["Ru", "1d", 0.5, 0.5, 0.5]], "relaxed_in": "r²SCAN", "before_relaxation": {"source": "a calculated one from the Alexandria database", "space_group": "P4/mmm", "cell": {"a": 5.533, "c": 5.496}, "sites": [["Ca", "1a", 0, 0, 0], ["La", "1c", 0.5, 0.5, 0], ["Y", "2e", 0, 0.5, 0.5], ["Ru", "1d", 0.5, 0.5, 0.5]]}}, "values": {"formation_energy_eV_per_atom": -0.157, "energy_above_hull_meV_per_atom": 75, "cohesive_energy_eV_per_atom": 4.27, "band_gap_eV": 0.0, "states_at_fermi_level_per_eV_per_atom": 0.75, "unenhanced_sommerfeld_coefficient_mJ_per_K2_per_mol_of_atoms": 1.77, "density_g_per_cm3": 4.52, "volume_Å3_per_atom": 33.63, "magnetic_order": "none", "dimensions_of_bonding": 3, "is_polar": false, "nearest_neighbours_Å": {"La–Ru": 2.76, "Y–Ru": 2.76, "Ca–La": 3.9}, "neighbours": {"Ca": "4 La at 3.90 Å and 8 Y at 3.90 Å [cuboctahedron]", "La": "2 Ru at 2.76 Å (180° apart), 4 Ca at 3.90 Å and 8 Y at 3.90 Å", "Y": "2 Ru at 2.76 Å (180° apart), 4 Y at 3.90 Å, 4 Ca at 3.90 Å and 4 La at 3.90 Å", "Ru": "4 Y at 2.76 Å and 2 La at 2.76 Å"}, "lowest_mixture_of_other_formulas": [{"formula": "Y5Ru2", "space_group": "C2/c", "share_of_atoms": 0.35, "formation_energy_eV_per_atom": -0.323, "structure_is_from": "the Materials Project"}, {"formula": "La4Ru", "space_group": "I4_1/amd", "share_of_atoms": 0.25, "formation_energy_eV_per_atom": -0.244, "structure_is_from": "Alexandria"}, {"formula": "Y3Ru", "space_group": "Pnma", "share_of_atoms": 0.2, "formation_energy_eV_per_atom": -0.293, "structure_is_from": "the Materials Project"}, {"formula": "Ca", "share_of_atoms": 0.2}], "energy_above_that_mixture_meV_per_atom": 75}, "notes_on_the_results": {"notes": ["The formation energy is relative to fcc Ca, double hcp La, hcp Y (ferromagnetic in r²SCAN, unlike the real metal; the moments lower that metal by about 40 meV per Y atom) and hcp Ru.", "No lower state came from starting with parallel or opposed spins."]}, "run_times": {"relaxation_and_ground_state": ["The learned potential PET-MAD, first guess at the structure, which DFT may not use (5 atoms): 13 s on 4 vCPUs (AMD EPYC).", "r²SCAN single point, 11 runs: from 7 s (5 atoms, 200 k-points, light settings) to 34 s (10 atoms, 100 k-points, spin-polarised, light settings) on 4 vCPUs (Intel Xeon), summing to 2.9 min.", "r²SCAN relaxation (5 atoms, 250 k-points, 6 steps): 18 s on 4 vCPUs (Intel Xeon).", "r²SCAN single point with band energies (5 atoms, 250 k-points, bands at 128 k-points): 36 s on 4 vCPUs (Intel Xeon).", "Together these used 16 vCPU-minutes."]}}